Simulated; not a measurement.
{"formula": "NbPd2Pt2", "space_group": "C2/m", "property": "relaxed structure and formation energy", "method": {"name": "r²SCAN", "program": "dft", "known_error": "On alloys and other crystals with few anions or none in our tests, it missed measured formation enthalpies by 0.05 eV per atom and volumes by 1.5% on average. Its competing phases and elements may have used any of our builds. Put on one zero, their energies agreed within 0.13 meV per atom in nine of ten, but about one magnetic run in fifty ended in another state."}, "notes": ["A learned potential took the relaxation's first steps, and DFT finished it. No distortion of lower symmetry was looked for, except any that an order of spins or orbitals brings, so the crystal may be unstable against one.", "The values with spin–orbit coupling rest on a further run, with no atom moved. All the others leave it out.", "The hull is built from a list of measured and predicted phases of these elements, in the same method. Most of those were relaxed by a learned potential and then loosely by DFT, which in a few left the potential's cell as it was.", "In our tests the cohesive energies of 22 transition metals missed by 0.4 eV per atom on average, and a compound carries its elements' errors in proportion.", "The states at the Fermi level are averaged over about 0.1 eV.", "The formation energy is relative to bcc Nb, fcc Pd (ferromagnetic in r²SCAN, unlike the real metal; the moments lower that metal by about 10 meV per Pd atom) and fcc Pt.", "Our list of phases has no other structure of this formula, so none was compared."], "values": {"formation_energy_eV_per_atom": -0.496, "energy_above_hull_meV_per_atom": 65, "cohesive_energy_eV_per_atom": 5.69, "band_gap_eV": 0.0, "states_at_fermi_level_per_eV_per_atom": 0.71, "unenhanced_sommerfeld_coefficient_mJ_per_K2_per_mol_of_atoms": 1.67, "density_g_per_cm3": 14.99, "volume_Å3_per_atom": 15.42, "magnetic_order": "none", "formation_energy_with_spin_orbit_eV_per_atom": -0.487, "band_gap_with_spin_orbit_eV": 0.0, "states_at_fermi_level_with_spin_orbit_per_eV_per_atom": 0.68, "dimensions_of_bonding": 3, "is_polar": false, "nearest_neighbours_Å": {"Nb–Pt": 2.75, "Pd–Pd": 2.76}, "neighbours": {"Nb": "6 Pt (4 at 2.75 and 2 at 2.83 Å) and 6 Pd at 2.80 Å [cuboctahedron]", "Pd": "3 Pd (2 at 2.76 and 1 at 2.83 Å), 6 Pt (1 at 2.78, 1 at 2.79 and 4 at 2.81 Å) and 3 Nb at 2.80 Å [cuboctahedron]", "Pt": "3 Nb (2 at 2.75 and 1 at 2.83 Å), 3 Pt (2 at 2.78 and 1 at 2.87 Å) and 6 Pd (1 at 2.78, 1 at 2.79 and 4 at 2.81 Å) [cuboctahedron]"}, "shortest_distances_of_other_pairs_Å": {"Nb–Nb": 3.91}, "lowest_mixture_of_other_formulas": [{"formula": "NbPdPt2", "space_group": "Pmmn", "share_of_atoms": 0.492, "formation_energy_eV_per_atom": -0.683, "structure_is_by_analogy": true}, {"formula": "Nb2Pd5Pt5", "space_group": "C2/m", "share_of_atoms": 0.369, "formation_energy_eV_per_atom": -0.496, "structure_is_from": "Alexandria"}, {"formula": "NbPd8", "space_group": "I4/mmm", "share_of_atoms": 0.139, "formation_energy_eV_per_atom": -0.299, "structure_is_from": "OQMD"}], "energy_above_that_mixture_meV_per_atom": 65}, "structure": {"cell": {"a": 8.856, "b": 3.907, "c": 6.242, "beta": 134.44}, "sites": [["Nb", "2a", 0, 0, 0], ["Pd", "4i", 0.2007, 0, 0.599], ["Pt", "4i", 0.3997, 0, 0.1944]], "relaxed_in": "r²SCAN", "before_relaxation": {"source": "a calculated one from the Alexandria database", "space_group": "C2/m", "cell": {"a": 8.931, "b": 3.945, "c": 6.296, "beta": 134.57}, "sites": [["Nb", "2a", 0, 0, 0], ["Pd", "4i", 0.2007, 0, 0.5991], ["Pt", "4i", 0.3992, 0, 0.1942]]}}, "notes_on_the_results": {"notes": ["No lower state came from starting with parallel or opposed spins."]}, "run_times": {"relaxation_and_ground_state": ["The learned potential PET-MAD, first guess at the structure, which DFT may not use (5 atoms): 13 s on 4 vCPUs (Intel Xeon).", "r²SCAN single point, 6 runs (5 atoms): from 6 s (384 k-points, light settings) to 26 s (1,215 k-points) on 4 vCPUs (Intel Xeon), summing to 81 s.", "r²SCAN single point, 4 runs (10 atoms, 192 k-points, spin-polarised, light settings): 6 to 12 s each on 16 vCPUs, summing to 33 s.", "r²SCAN relaxation (5 atoms, 500 k-points, 5 steps): 9 s on 16 vCPUs (AMD EPYC).", "r²SCAN single point with band energies (5 atoms, 640 k-points, bands at 774 k-points): 7 s on 16 vCPUs (AMD EPYC).", "r²SCAN single point with density of states (5 atoms, 288 k-points, 2,304-point k-mesh for the density of states): 9 s on 16 vCPUs (Intel Xeon).", "r²SCAN+SOC single point with density of states (5 atoms, 288 k-points, 2,304-point k-mesh for the density of states): 20 s on 16 vCPUs (AMD EPYC).", "Together these used 27 vCPU-minutes."]}}